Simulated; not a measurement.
{"material": "HfO2, as a (011) film at -2% biaxial strain", "series": ["HfO2, in a cell of 32 formula units, as a film at -2% strain: the film's plane changes", "Fluorite oxides, in a cell of 32 formula units, as a (011) film at -2% strain: the host changes", "HfO2, in a cell of 32 formula units, as a (011) film: the strain changes"], "method": "Plane-wave PAW DFT in our DFT code, with static nuclei, in a neutral periodic cell of 32 formula units, Hf32O64. Structures were searched with the learned potential PET-MAD, which also proposed the steps, and relaxed on r²SCAN+rVV10's forces at the k-point (¼, ¼, ¼). Values in r²SCAN, PBEsol and LDA are each relaxed again in that functional, on its own lattice, and HSE06's are single points on the r²SCAN+rVV10 structures. Energies, gaps and charges are taken on four k-points that include Γ, after a search for lower electronic states, which also tries spin in the main method, and in the others if the gap is narrow. A gap is between the last filled and the first empty level there, a defect's included. The smooth cutoff is centred at 570 eV, or 510 eV in HSE06. The film is a bulk cell with no surfaces, whose plane is held at this strain from the same composition's stress-free polar phase (positive is tensile). It can stretch and shear out of that plane. The polar phase's long axis is a, its polar and spacer layers alternate along b, and its polar axis is c. Space groups are those of the pure oxides. The starting state was tested for a plateau by relaxing its atoms further, towards 0.001 eV/Å, and then its cell if they moved, and any fall of over 0.5 meV per formula unit was kept. The reversed states and any minimum on a route weren't tested so. Coordinations are Hoppe's effective ones, with their weighted bond lengths. Uniform reversal is a climbing elastic band on which the rows of anions along c are held in step, as is the ions' net shift along a and b. The atoms are otherwise free. A barrier is its top over the starting state. That top wasn't tested for a second unstable direction, so a lower way may lie beside it. The polarisation is half the charge that a reversal moves along c, by Berry phases. Those phases, and the images' and the reversed state's energies, are at (¼, ¼, ¼). The steepest slope is the field along c at which the band's own path would run downhill throughout. Nothing is relaxed in a field, so it only estimates the intrinsic coercive field. Real films switch by nuclei and moving walls, at lower fields. The free path holds no atoms, and its barrier depends on the cell's size. It was searched with PET-MAD, on which its way between the saddles rests. The other methods have only the saddle that is highest in the main one.", "known_errors": ["The checks against measurements give mean differences, for r²SCAN+rVV10 unless another method is named. Our marks were set beforehand. A value's is in brackets, and changes between compositions or stresses have to be within 50% of their size, with 80% going the right way.", "The polarisation by the tetragonal route, against spontaneous ones inferred from Y-doped HfO2 films: 12% off on 3 values (mark 20%). This met our marks.", "That polarisation, against √3 times the remanent one of (111) HfO2 films with Ce, Y or Zr: 2.1 times as large on 5 values (mark 20%); the changes are 46% off; 2 of 2 go the right way. This missed our marks. A remanent value counts only the part of a film that is polar and switches.", "The steepest slope of a uniform reversal's energy against its polarisation, on the route where it's least, against the coercive fields along c of (111) HfO2 films with Ce, Y or Zr: 7.7 times as large on 5 values (mark 50%). This missed our marks. Films switch by nuclei and moving walls.", "Barriers have no measured values. Other dopants weren't checked, nor the effects of vacancies or strain.", "VASP's r²SCAN+rVV10 differs by 4% on 22 barriers (of 74 meV per formula unit on average).", "In undoped crystals, on 24 barriers (of 106 meV per formula unit on average), the differences from the RPA are 5% for r²SCAN+rVV10, 7% for r²SCAN, 5% for PBEsol, 9% for LDA and 12% for HSE06.", "The free path is searched twice, the second time harder, and the lower sound one is kept. ", "Our DFT code warns that the Berry phases' mesh is coarse, but 2×2×4 k-points changed 15 polarisations by 0.3% at most.", "Another quasi-random arrangement of the dopants changed 48 uniform barriers by 11% on average, and 37 meV per formula unit at most."], "doubts": ["Some of these results are doubtful; see the notes after them."], "starting_state": {"r²SCAN+rVV10": {"a_b_c_A": [5.126, 5.023, 5.033], "angles_deg": [87.8, 90.0, 90.0], "volume_per_cation_site_A3": 32.37, "by_element": {"Hf": {"coordination": 6.8, "bond_A": 2.119, "bader_charge_e": 2.73}, "O": {"coordination": 3.4, "bond_A": 2.117, "bader_charge_e": -1.36}}, "mean_anion_shifts_from_fluorite_A": {"tetragonal_along_a": 0.34, "polar_along_c": 0.297, "antipolar_along_c": 0.289}, "mean_stress_in_the_plane_GPa": -8.4}, "gap_eV": {"r²SCAN+rVV10": 4.97, "HSE06": 6.14}}, "uniform_reversal": {"by the tetragonal structure": {"motion": "The threefold oxygens go back through their fluorite sites, and the same layers end polar.", "barrier_meV_per_formula_unit": {"r²SCAN+rVV10": 76.6, "r²SCAN": 75.8, "PBEsol": 70.6, "LDA": 69.0, "HSE06": 67.1}, "polarisation_uC_per_cm2": {"r²SCAN+rVV10": 58.1, "r²SCAN": 56.6, "PBEsol": 58.4, "LDA": 60.5}, "steepest_slope_as_a_field_there_and_back_MV_per_cm": {"r²SCAN+rVV10": [19.0, 19.0], "r²SCAN": [18.5, 18.4], "PBEsol": [18.0, 17.5], "LDA": [18.0, 18.0]}, "reversed_state's_energy_meV_per_formula_unit": {"r²SCAN+rVV10": 0.0, "r²SCAN": 0.0, "PBEsol": 0.0, "LDA": 0.0}, "r²SCAN+rVV10": {"band": "It began as a straight one by the undistorted tetragonal structure, since a band by way of the relaxed tetragonal minimum was higher.", "polarisation_normal_to_the_film_uC_per_cm2": 41.8, "anions'_mean_travel_against_the_cations_A": 0.594, "effective_charge_of_an_anion_over_that_travel_e": -1.97, "images": {"charge_switched_uC_per_cm2": [0.0, 6.4, 13.0, 21.0, 33.1, 41.5, 58.0, 74.5, 83.1, 94.9, 103.1, 109.7, 116.1], "energy_meV_per_formula_unit": [0.0, 9.9, 33.5, 61.4, 76.7, 72.7, 66.0, 72.6, 76.7, 61.9, 33.9, 10.2, 0.0], "largest_force_left_eV_per_A": 0.02}}, "top": {"r²SCAN+rVV10": {"a_b_c_A": [5.126, 5.04, 5.046], "angles_deg": [87.5, 90.0, 90.0], "volume_per_cation_site_A3": 32.56, "by_element": {"Hf": {"coordination": 6.5, "bond_A": 2.12, "bader_charge_e": 2.74}, "O": {"coordination": 3.3, "bond_A": 2.119, "bader_charge_e": -1.37}}, "mean_anion_shifts_from_fluorite_A": {"tetragonal_along_a": 0.272, "polar_along_c": 0.117, "antipolar_along_c": 0.068}, "mean_stress_in_the_plane_GPa": -6.8}, "gap_eV": {"r²SCAN+rVV10": 5.21, "HSE06": 6.38}}}, "with the layers changing roles": {"motion": "The spacer layers turn polar as the polar ones turn into spacers. Halfway is the Pbcn structure, or the tetragonal one where the antipolar shift vanishes.", "barrier_meV_per_formula_unit": {"r²SCAN+rVV10": 75.8, "r²SCAN": 75.0, "LDA": 67.9, "HSE06": 66.2}, "polarisation_uC_per_cm2": {"r²SCAN+rVV10": 58.1, "r²SCAN": 56.6, "PBEsol": 58.4, "LDA": 60.5}, "steepest_slope_as_a_field_there_and_back_MV_per_cm": {"r²SCAN": [18.1, 18.7], "LDA": [17.7, 17.6]}, "reversed_state's_energy_meV_per_formula_unit": {"r²SCAN+rVV10": 0.0, "r²SCAN": 0.0, "PBEsol": 0.0, "LDA": 0.0}, "no_field": "In r²SCAN+rVV10 and PBEsol the band takes another way, or is too irregular for one.", "antipolar_shift_near_halfway_A": {"r²SCAN+rVV10": 0.01, "r²SCAN": 0.0, "PBEsol": 0.0, "LDA": 0.0}, "r²SCAN+rVV10": {"polarisation_normal_to_the_film_uC_per_cm2": 41.8, "anions'_mean_travel_against_the_cations_A": 0.594, "effective_charge_of_an_anion_over_that_travel_e": -1.97, "images": {"charge_switched_uC_per_cm2": [0.0, 9.8, 21.4, 33.5, 44.0, 66.1, 82.7, 79.9, 81.1, 82.8, 95.0, 106.4, 116.1], "energy_meV_per_formula_unit": [0.0, 20.7, 61.5, 75.8, 70.6, 67.4, 75.8, 75.3, 75.5, 75.8, 60.7, 20.9, 0.0], "largest_force_left_eV_per_A": 0.03}}, "top": {"r²SCAN+rVV10": {"a_b_c_A": [5.126, 5.04, 5.046], "angles_deg": [87.5, 90.0, 90.0], "volume_per_cation_site_A3": 32.56, "by_element": {"Hf": {"coordination": 6.5, "bond_A": 2.121, "bader_charge_e": 2.74}, "O": {"coordination": 3.3, "bond_A": 2.12, "bader_charge_e": -1.37}}, "mean_anion_shifts_from_fluorite_A": {"tetragonal_along_a": 0.271, "polar_along_c": 0.115, "antipolar_along_c": 0.066}, "mean_stress_in_the_plane_GPa": -6.6}, "gap_eV": {"r²SCAN+rVV10": 5.2, "HSE06": 6.37}}}, "across the cation planes": {"motion": "The threefold oxygens go on through a plane of cations, by the Pbcm structure. That moves charge the opposite way to the other two routes.", "barrier_meV_per_formula_unit": {"r²SCAN+rVV10": 161.9, "r²SCAN": 175.1, "PBEsol": 165.5, "HSE06": 189.2}, "polarisation_uC_per_cm2": {"r²SCAN+rVV10": 66.5, "r²SCAN": 67.3, "PBEsol": 66.2, "LDA": 66.2}, "steepest_slope_as_a_field_there_and_back_MV_per_cm": {"r²SCAN+rVV10": [17.6, 17.6], "r²SCAN": [18.5, 18.5], "PBEsol": [18.1, 18.1]}, "reversed_state's_energy_meV_per_formula_unit": {"r²SCAN+rVV10": 0.0, "r²SCAN": 0.0, "PBEsol": 0.0, "LDA": 0.0}, "no_field": "In LDA the band takes another way, or is too irregular for one.", "r²SCAN+rVV10": {"polarisation_normal_to_the_film_uC_per_cm2": 47.9, "anions'_mean_travel_against_the_cations_A": 0.664, "effective_charge_of_an_anion_over_that_travel_e": -2.02, "images": {"charge_switched_uC_per_cm2": [0.0, 7.5, 18.3, 32.8, 49.2, 66.4, 83.6, 100.1, 114.7, 125.5, 132.9], "energy_meV_per_formula_unit": [0.0, 10.1, 43.4, 94.9, 142.5, 161.7, 142.3, 94.4, 43.1, 9.9, 0.0], "largest_force_left_eV_per_A": 0.03}}, "top": {"r²SCAN+rVV10": {"a_b_c_A": [5.126, 5.032, 4.931], "angles_deg": [88.8, 90.0, 90.0], "volume_per_cation_site_A3": 31.79, "by_element": {"Hf": {"coordination": 6.1, "bond_A": 2.102, "bader_charge_e": 2.72}, "O": {"coordination": 3.1, "bond_A": 2.089, "bader_charge_e": -1.36}}, "mean_anion_shifts_from_fluorite_A": {"tetragonal_along_a": 0.374, "polar_along_c": 0.616, "antipolar_along_c": 0.616}, "mean_stress_in_the_plane_GPa": -6.0}, "gap_eV": {"r²SCAN+rVV10": 4.98, "HSE06": 6.0}}}}, "easiest_uniform_route": {"r²SCAN+rVV10": "with the layers changing roles or by the tetragonal structure (within 2 meV)", "r²SCAN": "with the layers changing roles or by the tetragonal structure (within 2 meV)", "HSE06": "with the layers changing roles or by the tetragonal structure (within 2 meV)"}, "lowest_free_path_found": {"search": "PET-MAD relaxed 14 paths, towards 3 reversed states. The one that was kept, by its r²SCAN+rVV10 top, began as the route across the cation planes, taken by single rows of oxygen. It has 8 high summits in PET-MAD, of which r²SCAN+rVV10 refined 2.", "barrier_meV_per_formula_unit": {"r²SCAN+rVV10": 23.9, "r²SCAN": 25.0, "PBEsol": 23.5, "LDA": 24.6, "HSE06": 25.2}, "PET-MAD": {"deepest_well_on_the_way_under_both_polar_states_meV_per_formula_unit": 41}, "r²SCAN+rVV10": {"barrier_eV_per_cell": 0.76, "barrier_over_the_lowest_uniform_one": 0.32, "rows_of_oxygen_at_the_top": {"under a fifth of the way": 0, "on their way": 1, "over four fifths of the way": 7}}, "top": {"r²SCAN+rVV10": {"a_b_c_A": [5.126, 5.029, 5.046], "angles_deg": [87.6, 90.0, 90.0], "volume_per_cation_site_A3": 32.49, "by_element": {"Hf": {"coordination": 6.7, "bond_A": 2.118, "bader_charge_e": 2.73}, "O": {"coordination": 3.4, "bond_A": 2.115, "bader_charge_e": -1.36}}, "mean_anion_shifts_from_fluorite_A": {"tetragonal_along_a": 0.298, "polar_along_c": 0.909, "antipolar_along_c": 0.912}, "mean_stress_in_the_plane_GPa": -6.4}, "gap_eV": {"r²SCAN+rVV10": 5.01, "HSE06": 6.18}}}, "changes": {"from": "HfO2, as a (011) film at 0% biaxial strain", "the barrier to uniform reversal by the tetragonal structure, in meV per formula unit": {"r²SCAN+rVV10": -11.0, "r²SCAN": -10.2, "PBEsol": -11.5, "LDA": -13.4, "HSE06": -14.5, "methods_agree_on_the_sign": "yes"}, "the barrier to uniform reversal with the layers changing roles, in meV per formula unit": {"r²SCAN+rVV10": -11.8, "r²SCAN": -11.0, "LDA": -14.5, "HSE06": -15.2, "methods_agree_on_the_sign": "yes among these, but there is no value in PBEsol"}, "the barrier to uniform reversal across the cation planes, in meV per formula unit": {"r²SCAN+rVV10": -8.6, "r²SCAN": -8.7, "PBEsol": -7.5, "HSE06": -12.6, "methods_agree_on_the_sign": "yes among these, but there is no value in LDA"}, "the barrier on the lowest free path found, in meV per formula unit": {"r²SCAN+rVV10": -32.5, "r²SCAN": -31.5, "PBEsol": -28.8, "LDA": -30.9, "HSE06": -28.3, "methods_agree_on_the_sign": "yes"}, "the polarisation that reverses by the tetragonal structure, in μC/cm²": {"r²SCAN+rVV10": 4.2, "r²SCAN": 4.5, "PBEsol": 4.0, "LDA": 3.7, "methods_agree_on_the_sign": "yes"}, "the polarisation that reverses across the cation planes, in μC/cm²": {"r²SCAN+rVV10": -1.6, "r²SCAN": -2.0, "PBEsol": -1.5, "LDA": -1.2, "methods_agree_on_the_sign": "yes"}}, "r²SCAN+rVV10_structure_at_the_top_with_the_layers_changing_roles": {"cell_A": [[10.253, 0.0, 0.0], [-0.003, 10.079, 0.204], [-0.003, 0.242, 10.089]], "fractional_positions": {"Hf": "0.0035 0.0029 0.0123; 0.0035 0.0029 0.5123; 0.9934 0.2485 0.2620; 0.9934 0.2485 0.7620; 0.0035 0.5029 0.0123; 0.0035 0.5029 0.5123; 0.9934 0.7485 0.2620; 0.9934 0.7485 0.7620; 0.2465 0.0028 0.2623; 0.2465 0.0028 0.7623; 0.2566 0.2484 0.0119; 0.2566 0.2484 0.5119; 0.2465 0.5028 0.2623; 0.2465 0.5028 0.7623; 0.2566 0.7484 0.0119; 0.2566 0.7484 0.5119; 0.5035 0.0029 0.0123; 0.5035 0.0029 0.5123; 0.4934 0.2485 0.2620; 0.4934 0.2485 0.7620; 0.5035 0.5029 0.0123; 0.5035 0.5029 0.5123; 0.4934 0.7485 0.2620; 0.4934 0.7485 0.7620; 0.7465 0.0028 0.2623; 0.7465 0.0028 0.7623; 0.7566 0.2484 0.0119; 0.7566 0.2484 0.5119; 0.7465 0.5028 0.2623; 0.7465 0.5028 0.7623; 0.7566 0.7484 0.0119; 0.7566 0.7484 0.5119", "O": "0.1447 0.1340 0.1412; 0.1053 0.1339 0.3912; 0.1447 0.1340 0.6412; 0.1053 0.1339 0.8912; 0.0941 0.3882 0.1563; 0.1558 0.3881 0.4063; 0.0941 0.3882 0.6563; 0.1558 0.3881 0.9063; 0.1447 0.6340 0.1412; 0.1053 0.6339 0.3912; 0.1447 0.6340 0.6412; 0.1053 0.6339 0.8912; 0.0941 0.8882 0.1563; 0.1558 0.8881 0.4063; 0.0941 0.8882 0.6563; 0.1558 0.8881 0.9063; 0.3971 0.1180 0.1427; 0.3530 0.1180 0.3927; 0.3971 0.1180 0.6427; 0.3530 0.1180 0.8927; 0.3420 0.3648 0.1538; 0.4080 0.3648 0.4038; 0.3420 0.3648 0.6538; 0.4080 0.3648 0.9038; 0.3971 0.6180 0.1427; 0.3530 0.6180 0.3927; 0.3971 0.6180 0.6427; 0.3530 0.6180 0.8927; 0.3420 0.8648 0.1538; 0.4080 0.8648 0.4038; 0.3420 0.8648 0.6538; 0.4080 0.8648 0.9038; 0.6447 0.1340 0.1412; 0.6053 0.1339 0.3912; 0.6447 0.1340 0.6412; 0.6053 0.1339 0.8912; 0.5941 0.3882 0.1563; 0.6558 0.3881 0.4063; 0.5941 0.3882 0.6563; 0.6558 0.3881 0.9063; 0.6447 0.6340 0.1412; 0.6053 0.6339 0.3912; 0.6447 0.6340 0.6412; 0.6053 0.6339 0.8912; 0.5941 0.8882 0.1563; 0.6558 0.8881 0.4063; 0.5941 0.8882 0.6563; 0.6558 0.8881 0.9063; 0.8971 0.1180 0.1427; 0.8530 0.1180 0.3927; 0.8971 0.1180 0.6427; 0.8530 0.1180 0.8927; 0.8420 0.3648 0.1538; 0.9080 0.3648 0.4038; 0.8420 0.3648 0.6538; 0.9080 0.3648 0.9038; 0.8971 0.6180 0.1427; 0.8530 0.6180 0.3927; 0.8971 0.6180 0.6427; 0.8530 0.6180 0.8927; 0.8420 0.8648 0.1538; 0.9080 0.8648 0.4038; 0.8420 0.8648 0.6538; 0.9080 0.8648 0.9038"}}, "notes_on_the_results": {"doubts": ["In PBEsol the band with the layers changing roles doubles back, so its top (70.2 meV per formula unit) isn't counted as this route's barrier.", "In LDA the band across the cation planes settled on another way than in r²SCAN+rVV10, so its top (148.2 meV per formula unit) isn't counted as this route's barrier.", "In PET-MAD the free path passes through a structure 41 meV per formula unit below both polar states. The barrier that is given counts from the start, and the climb out of that structure is larger."]}, "run_times": ["tighter r²SCAN+rVV10 relaxations of the phases in our DFT code, 5 runs (96 atoms): 50 to 519 s each on 8 vCPUs (AMD EPYC, Intel Xeon).", "one route's r²SCAN+rVV10 relaxations and elastic bands in our DFT code, with starts and steps from PET-MAD, 4 runs (96 atoms): 611 to 2,729 s each on 8 vCPUs (AMD EPYC, Intel Xeon).", "a search for paths with PET-MAD, and its r²SCAN+rVV10 saddles in our DFT code, 2 runs (96 atoms): 1,964 to 1,992 s each on 16 vCPUs (AMD EPYC).", "r²SCAN+rVV10 single points in our DFT code, with a search for lower electronic states and Bader charges (96 atoms): 2,330 s on 8 vCPUs (AMD EPYC).", "the phases, bands and saddle relaxed again in r²SCAN, in our DFT code, with steps from PET-MAD (96 atoms): 3,909 s on 8 vCPUs (Intel Xeon).", "tighter r²SCAN relaxations of the phases in our DFT code (96 atoms): 239 s on 8 vCPUs (AMD EPYC).", "r²SCAN single points in our DFT code, with a search for lower electronic states (96 atoms): 1,125 s on 8 vCPUs (AMD EPYC).", "the phases, bands and saddle relaxed again in PBEsol, in our DFT code, with steps from PET-MAD (96 atoms): 4,049 s on 8 vCPUs (Intel Xeon).", "tighter PBEsol relaxations of the phases in our DFT code (96 atoms): 191 s on 8 vCPUs (AMD EPYC).", "PBEsol single points in our DFT code, with a search for lower electronic states (96 atoms): 577 s on 8 vCPUs (Intel Xeon).", "the phases, bands and saddle relaxed again in LDA, in our DFT code, with steps from PET-MAD (96 atoms): 3,089 s on 8 vCPUs (AMD EPYC).", "tighter LDA relaxations of the phases in our DFT code (96 atoms): 245 s on 8 vCPUs (AMD EPYC).", "LDA single points in our DFT code, with a search for lower electronic states (96 atoms): 155 s on 8 vCPUs (AMD EPYC).", "HSE06 single points in our DFT code, with a search for lower electronic states (96 atoms): 6,658 s on 16 vCPUs (Intel Xeon).", "r²SCAN+rVV10 single points in our DFT code, with a search for lower electronic states and Berry phases (96 atoms): 2,251 s on 8 vCPUs (AMD EPYC).", "r²SCAN single points in our DFT code, with a search for lower electronic states and Berry phases (96 atoms): 2,180 s on 8 vCPUs (AMD EPYC).", "PBEsol single points in our DFT code, with a search for lower electronic states and Berry phases (96 atoms): 1,038 s on 8 vCPUs (Intel Xeon).", "LDA single points in our DFT code, with a search for lower electronic states and Berry phases (96 atoms): 1,614 s on 8 vCPUs (Intel Xeon)."]}